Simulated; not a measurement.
{"formula": "C4H12Cl2FeO4", "space_group": "P2_1/c", "property": "effective masses", "method": {"name": "r²SCAN+rVV10 without spin–orbit coupling or phonons, as the bare bands' conductivity masses, averaged over each edge's carriers at 300 K", "program": "The DFT code and BoltzTraP2 26.3.1", "known_error": "We have no test on magnets or on bands as narrow as its electrons' and holes', whose masses depend strongly on the functional, and whose real carriers often hop as small polarons."}, "notes": ["A carrier's mass is the harmonic mean over directions.", "The distance to the next band is the least at one k-point, among the states within 0.1 eV of the edge.", "The moments are held in their order, which a real crystal may have lost at 300 K. Another order, even of nearly the same energy, can halve or double a heavy mass.", "Values are capped at 50 mₑ. A heavier mass is only rough, and the interpolation's noise can make it far too light.", "Coordinates of k are in the reciprocal axes of the conventional cell.", "The remaining notes are on the crystal's structure and ground state.", "Without a U, the gap in r²SCAN+rVV10 of a compound with moments on an open d shell can be several times too narrow.", "r²SCAN+rVV10 can choose the wrong magnetic order, or give one to a crystal that really has none."], "caution": "Some of these results are doubtful; see the notes after them.", "values": {"electron_mass_mₑ": "over 50", "electron_masses_by_direction_mₑ": {"along b": "over 50", "at 3° from c": "over 50", "at 3° from the normal to the bc plane": "over 50"}, "electron_density_of_states_mass_mₑ": 22, "effective_density_of_conduction_states_at_300_K_per_cm3": 2.5e+21, "conduction_bottom_at": "zone-boundary point k = (0, 0.5, 0.5)", "distance_to_the_next_conduction_band_of_its_spin_eV": 0.25, "hole_mass_mₑ": "over 50", "hole_masses_by_direction_mₑ": {"along a": "over 50", "along b": "over 50", "normal to the ab plane": "over 50"}, "hole_density_of_states_mass_mₑ": 27, "effective_density_of_valence_states_at_300_K_per_cm3": 3.6e+21, "valence_top_at": "zone-boundary point k = (0.5, 0, −0.5)", "distance_to_the_next_valence_band_of_its_spin_eV": 1.73}, "structure": {"cell": {"a": 6.777, "b": 9.263, "c": 7.947, "beta": 118.72}, "sites": [["Fe", "2a", 0, 0, 0], ["H", "4e", 0.0634, 0.0891, 0.3435], ["H", "4e", 0.1084, 0.5774, 0.858], ["H", "4e", 0.2642, 0.2073, 0.8661], ["H", "4e", 0.3294, 0.5143, 0.223], ["H", "4e", 0.4726, 0.6218, 0.7541], ["H", "4e", 0.4485, 0.704, 0.4487], ["C", "4e", 0.4082, 0.1384, 0.9515], ["C", "4e", 0.4711, 0.0516, 0.8241], ["O", "4e", 0.1178, 0.0106, 0.2935], ["O", "4e", 0.3449, 0.0439, 0.0615], ["Cl", "4e", 0.0638, 0.7389, 0.0274]], "relaxed_in": "r²SCAN+rVV10", "starting_structure": "a measured one from the Crystallography Open Database"}, "ground_state": {"method": "r²SCAN+rVV10", "program": "dft", "energy_above_hull_meV_per_atom": 125, "magnetic_order": "antiferromagnetic"}, "notes_on_the_results": {"notes": ["The conduction band comes within 0.02 eV of its bottom at the zone-boundary point k = (0.5, 0.5, −0.5) too.", "Electrons, whose edge lies at the zone-boundary point k = (0, 0.5, 0.5): 110 mₑ along b, 120 at 3° from c and 870 at 3° from the normal to the bc plane, with a harmonic mean of 160. Their band comes within 0.02 eV of that edge at the zone-boundary point k = (0.5, 0.5, −0.5), where the gap counts as direct. Their density-of-states mass, with all bands and valleys, is 21.6 mₑ. At the edge's own wavevector, the next band of its spin lies 0.30 eV higher. Among the states within 0.1 eV of the edge, that vertical distance falls to about 0.25 eV.", "The valence band comes within 0.02 eV of its top at the zone-boundary point k = (0.5, 0.5, −0.5) too.", "Holes, whose edge lies at the zone-boundary point k = (0.5, 0, −0.5): 400 mₑ along a, 1300 along b and 9700 normal to the ab plane, with a harmonic mean of 890. Their band comes within 0.02 eV of that edge at the zone-boundary point k = (0.5, 0.5, −0.5), where the gap counts as direct. Their density-of-states mass, with all bands and valleys, is 27.3 mₑ. At the edge's own wavevector, the next band of its spin lies 1.77 eV lower. Among the states within 0.1 eV of the edge, that vertical distance falls to about 1.73 eV.", "HSE06 puts a band edge in another valley, so the masses may differ from these.", "The gap of these bands, 1.24 eV, is well under HSE06's, 4.10, but HSE06 can overstate the gaps of such compounds, so either may be the nearer."]}, "run_times": {"this_property": ["r²SCAN+rVV10 single point with band energies, 5 runs (46 atoms, 90 k-points, spin-polarised): from 76 s (bands at 74 k-points) to 2.2 min (bands at 320 k-points) on 16 vCPUs (AMD EPYC), summing to 8.3 min.", "BoltzTraP2, band interpolation and Boltzmann transport (46 atoms, 6 bands, 74 irreducible k-points): 4 s on 4 vCPUs (AMD EPYC).", "Together these used 2.2 vCPU-hours."]}}